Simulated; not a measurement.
{"material": "amorphous Al₀.₅Si₀.₅O₁.₀₇N₀.₄₆ on 4H-SiC", "family": "amorphous insulators on GaN and silicon carbide", "design": {"channel": "4H-SiC", "host": "Al", "guest": "Si", "share": 0.5, "nitrogen": 0.3}, "what": "one cell of amorphous Al₀.₅Si₀.₅O₁.₀₇N₀.₄₆", "formula": "Al25N23O53Si25", "method": "Quenched from the melt with the learned potential PET-MAD, which also gave the vibrations, and relaxed with its cell in r²SCAN (our DFT code). The gap with vibrations is from one snapshot, so its difference from the gap at rest is noisy. A gap is at Γ. It passes over one filled level for every 20 anions, and up to as many empty ones that are spread over fewer than ten atoms. The optical permittivity is from r²SCAN in VASP.", "check_against_measurements": {"summary": "Barriers for holes were compared with 18 photoemission values from three groups, mostly of simple oxides on GaN. A change of insulator within one group's values was 0.63 eV off, against 1.03 eV for predicting no change, but among the metal oxides alone it was hardly better than predicting no change. Barriers for electrons failed the same check (1.6 eV off, no better than no change), and oxynitrides, the interface's own dipole and the other properties are unchecked.", "properties": {"barrier for holes": {"bar": "missed, with an error in a change of 0.63 eV, where 0.5 was allowed and predicting no change gives 1.03", "least_change_taken_as_resolved": "0.65 eV"}}, "failed": {"barrier for electrons": "an error in a change of 1.63 eV, against a bar of 0.50 and 1.60 for predicting no change"}}, "known_limit": "Against 12 measured cases on GaN and SiC, ten of this method's conduction edges were within about 0.8 eV, as often high as low. MgO's was about 3 eV too low, and that of an oxide of Al and Ti 1.5 eV too high. So a change in the barrier for electrons between insulators was no better than predicting none.", "caveats": ["By our own rule, a cell is partly crystallised if its cations' strongest Bragg peak is over half a perfect crystal's. Glassy ones have 0.15 to 0.4 of it, and some lie between.", "The hybrid's gaps of these glasses can miss those of real films by about 2 eV either way. Silica's is 9.9 eV against a measured 8.9 (Afanas'ev and Stesmans, 2000), and MgO's barriers on GaN are 2.3 eV for holes and 0.1 for electrons, against a measured 1.2 and 2.8 (Supardan and colleagues, 2019)."], "quench_ps": 13.8, "partly_crystallised": false, "density_g_cm3": 2.49, "optical_permittivity_zz": 2.703, "gap_ev": {"r2scan": 3.994, "hse06": 4.92, "dielectric_dependent_pbe0": 6.761, "dielectric_dependent_pbe0_with_vibrations": 6.432}, "cations": {"Al": {"anions_around": 4.32, "median_bond_angstrom": 1.837}, "Si": {"anions_around": 3.96, "median_bond_angstrom": 1.679}}, "largest_force_left_ev_angstrom": 0.046, "structure_from_learned_potential": {"lattice_angstrom": [[11.946, 0.0, 0.0], [0.0, 11.946, 0.0], [0.0, 0.0, 11.946]], "sites_fractional": [["Si", 0.6903, 0.3911, 0.3086], ["O", 0.7631, 0.3737, 0.7592], ["N", 0.0344, 0.1223, 0.8923], ["O", 0.0433, 0.9085, 0.7907], ["N", 0.6378, 0.4924, 0.3841], ["O", 0.5183, 0.5211, 0.0042], ["O", 0.1312, 0.3115, 0.815], ["Si", 0.1788, 0.9925, 0.5421], ["N", 0.7968, 0.9664, 0.778], ["O", 0.9368, 0.336, 0.9336], ["O", 0.4127, 0.4375, 0.1773], ["N", 0.65, 0.1756, 0.8085], ["N", 0.5522, 0.396, 0.8131], ["N", 0.3954, 0.967, 0.0359], ["Al", 0.4012, 0.724, 0.5366], ["O", 0.4575, 0.2582, 0.6627], ["Si", 0.4298, 0.9557, 0.5696], ["Al", 0.5087, 0.1459, 0.7414], ["Si", 0.9571, 0.3222, 0.5838], ["Si", 0.0237, 0.4132, 0.0145], ["O", 0.2236, 0.9855, 0.8679], ["Si", 0.5103, 0.9031, 0.9828], ["Si", 0.4631, 0.4379, 0.9141], ["Al", 0.1185, 0.0425, 0.7819], ["Si", 0.7614, 0.8456, 0.7017], ["Si", 0.1037, 0.5404, 0.6152], ["Al", 0.5151, 0.5032, 0.4934], ["O", 0.1165, 0.4817, 0.9447], ["O", 0.0892, 0.1947, 0.2934], ["Al", 0.1411, 0.869, 0.9173], ["Al", 0.9976, 0.2549, 0.8223], ["Al", 0.9151, 0.9863, 0.884], ["O", 0.9443, 0.2449, 0.6916], ["O", 0.4127, 0.4455, 0.4051], ["Si", 0.9206, 0.4851, 0.2431], ["Si", 0.671, 0.3124, 0.8379], ["Al", 0.5939, 0.28, 0.0766], ["N", 0.8945, 0.1087, 0.3555], ["O", 0.2595, 0.3378, 0.2815], ["O", 0.2956, 0.7705, 0.4403], ["Si", 0.0201, 0.1511, 0.408], ["N", 0.3114, 0.9897, 0.4985], ["Al", 0.9516, 0.7293, 0.3003], ["N", 0.8316, 0.3832, 0.2845], ["Si", 0.1917, 0.4281, 0.8388], ["O", 0.4473, 0.8064, 0.8879], ["Al", 0.3291, 0.0567, 0.9397], ["N", 0.2585, 0.1872, 0.9901], ["O", 0.6375, 0.7761, 0.321], ["N", 0.4996, 0.0153, 0.672], ["Si", 0.4943, 0.3846, 0.6803], ["Al", 0.0042, 0.8218, 0.6644], ["O", 0.0088, 0.4449, 0.6136], ["Al", 0.3577, 0.6692, 0.1975], ["Al", 0.7358, 0.3837, 0.6196], ["N", 0.5805, 0.9712, 0.8832], ["O", 0.9424, 0.9255, 0.5727], ["O", 0.0891, 0.3026, 0.0812], ["O", 0.8361, 0.3461, 0.5294], ["Si", 0.0414, 0.8716, 0.1159], ["O", 0.5994, 0.4047, 0.5871], ["O", 0.2903, 0.6712, 0.6194], ["Al", 0.7488, 0.0907, 0.0956], ["Si", 0.8474, 0.8851, 0.4914], ["O", 0.4064, 0.1574, 0.8548], ["O", 0.2601, 0.9812, 0.2649], ["O", 0.1648, 0.5445, 0.4886], ["O", 0.0297, 0.2543, 0.4916], ["Al", 0.3471, 0.8954, 0.3695], ["Al", 0.6067, 0.8077, 0.4663], ["O", 0.9918, 0.7596, 0.1634], ["O", 0.0645, 0.6744, 0.617], ["O", 0.9962, 0.9019, 0.9896], ["O", 0.3745, 0.6081, 0.8295], ["O", 0.643, 0.7951, 0.7405], ["Si", 0.5228, 0.5056, 0.1406], ["O", 0.2214, 0.7558, 0.8793], ["O", 0.7982, 0.9909, 0.1882], ["Al", 0.3119, 0.9059, 0.1435], ["O", 0.8732, 0.7673, 0.7075], ["Si", 0.6984, 0.043, 0.8521], ["N", 0.8834, 0.8594, 0.3595], ["O", 0.4928, 0.9063, 0.4495], ["Si", 0.1214, 0.1732, 0.0094], ["O", 0.8292, 0.2142, 0.1339], ["O", 0.6732, 0.2562, 0.3233], ["O", 0.102, 0.0432, 0.432], ["Si", 0.3554, 0.2626, 0.93], ["N", 0.0574, 0.4635, 0.2875], ["Si", 0.3397, 0.4453, 0.2944], ["O", 0.4323, 0.8286, 0.6371], ["N", 0.3274, 0.3959, 0.8833], ["Al", 0.8146, 0.2291, 0.2866], ["N", 0.5283, 0.666, 0.4799], ["O", 0.1155, 0.0837, 0.1055], ["Al", 0.5259, 0.8811, 0.7576], ["O", 0.6224, 0.4055, 0.1658], ["O", 0.1371, 0.8623, 0.5744], ["N", 0.3944, 0.8166, 0.2375], ["O", 0.4698, 0.3114, 0.9985], ["N", 0.1947, 0.5112, 0.7237], ["O", 0.5857, 0.8435, 0.0771], ["O", 0.1502, 0.0722, 0.6469], ["O", 0.1746, 0.866, 0.0797], ["Al", 0.545, 0.7878, 0.2023], ["Al", 0.5969, 0.6299, 0.3424], ["N", 0.7269, 0.8585, 0.5504], ["Si", 0.8895, 0.981, 0.2845], ["Al", 0.1391, 0.0586, 0.2465], ["O", 0.6153, 0.1433, 0.0993], ["Al", 0.1244, 0.3319, 0.24], ["O", 0.344, 0.6817, 0.0479], ["N", 0.267, 0.5718, 0.2802], ["N", 0.9219, 0.4602, 0.0978], ["Si", 0.142, 0.5646, 0.3481], ["O", 0.0188, 0.9611, 0.2239], ["O", 0.7034, 0.3293, 0.9751], ["Si", 0.3255, 0.5694, 0.7031], ["N", 0.5201, 0.6288, 0.2057], ["Si", 0.3441, 0.7134, 0.9168], ["Al", 0.8333, 0.339, 0.0513], ["O", 0.7947, 0.0593, 0.9593], ["N", 0.4222, 0.4952, 0.6364], ["Al", 0.1736, 0.7272, 0.5156], ["O", 0.0822, 0.6909, 0.3725], ["O", 0.8775, 0.6063, 0.2863]]}, "structure_after_r2scan": {"lattice_angstrom": [[12.047, 0.139, -0.348], [0.139, 11.899, -0.161], [-0.348, -0.161, 11.86]], "sites_fractional": [["Si", 0.6932, 0.3935, 0.3104], ["O", 0.7486, 0.3643, 0.765], ["N", 0.0344, 0.1247, 0.8896], ["O", 0.0463, 0.9096, 0.7882], ["N", 0.6449, 0.491, 0.3954], ["O", 0.5127, 0.5175, 0.0028], ["O", 0.1231, 0.3156, 0.808], ["Si", 0.1803, 0.9952, 0.5465], ["N", 0.7942, 0.9677, 0.7762], ["O", 0.9315, 0.337, 0.928], ["O", 0.3979, 0.4435, 0.1658], ["N", 0.6385, 0.1732, 0.8162], ["N", 0.5379, 0.3957, 0.8123], ["N", 0.4003, 0.9662, 0.0394], ["Al", 0.4008, 0.7173, 0.5415], ["O", 0.447, 0.2509, 0.6555], ["Si", 0.4301, 0.9504, 0.5781], ["Al", 0.4981, 0.1455, 0.7451], ["Si", 0.95, 0.3314, 0.5803], ["Si", 0.0189, 0.4162, 0.011], ["O", 0.2243, 0.9841, 0.8732], ["Si", 0.5165, 0.9013, 0.9911], ["Si", 0.4461, 0.4694, 0.8914], ["Al", 0.1189, 0.043, 0.7839], ["Si", 0.7656, 0.8464, 0.6961], ["Si", 0.099, 0.5447, 0.6114], ["Al", 0.5194, 0.4983, 0.4902], ["O", 0.1084, 0.4838, 0.9435], ["O", 0.0905, 0.1989, 0.2956], ["Al", 0.1461, 0.8674, 0.9156], ["Al", 0.9937, 0.2571, 0.8178], ["Al", 0.9178, 0.9918, 0.8812], ["O", 0.9373, 0.2512, 0.6841], ["O", 0.4215, 0.4383, 0.3946], ["Si", 0.9195, 0.4889, 0.2396], ["Si", 0.6579, 0.3118, 0.8436], ["Al", 0.5955, 0.2735, 0.0809], ["N", 0.9001, 0.1122, 0.3517], ["O", 0.2603, 0.3353, 0.2744], ["O", 0.2947, 0.7679, 0.4425], ["Si", 0.0239, 0.1577, 0.4072], ["N", 0.3103, 0.9868, 0.5072], ["Al", 0.9553, 0.7333, 0.2937], ["N", 0.8306, 0.3905, 0.2784], ["Si", 0.185, 0.4298, 0.8397], ["O", 0.4544, 0.7987, 0.8926], ["Al", 0.3314, 0.0602, 0.9428], ["N", 0.2583, 0.1925, 0.9887], ["O", 0.6349, 0.7687, 0.3305], ["N", 0.5049, 0.0101, 0.6815], ["Si", 0.4849, 0.3768, 0.6732], ["Al", 0.0055, 0.8246, 0.6606], ["O", 0.0022, 0.4545, 0.6106], ["Al", 0.3547, 0.6651, 0.2011], ["Al", 0.7275, 0.3729, 0.6228], ["N", 0.5915, 0.96, 0.8945], ["O", 0.9395, 0.9313, 0.5726], ["O", 0.0882, 0.3052, 0.0788], ["O", 0.8256, 0.356, 0.529], ["Si", 0.0472, 0.872, 0.1133], ["O", 0.5898, 0.3942, 0.5872], ["O", 0.2893, 0.6738, 0.6237], ["Al", 0.7631, 0.0916, 0.092], ["Si", 0.8462, 0.8878, 0.4857], ["O", 0.3994, 0.1572, 0.854], ["O", 0.266, 0.9848, 0.2684], ["O", 0.1637, 0.5405, 0.4905], ["O", 0.0248, 0.2653, 0.4895], ["Al", 0.3454, 0.8926, 0.3748], ["Al", 0.6034, 0.8028, 0.4733], ["O", 0.9996, 0.7616, 0.1598], ["O", 0.0648, 0.6807, 0.6113], ["O", 0.9997, 0.9035, 0.9854], ["O", 0.3846, 0.5955, 0.8331], ["O", 0.6511, 0.7925, 0.7304], ["Si", 0.5127, 0.5, 0.1384], ["O", 0.2298, 0.7546, 0.8719], ["O", 0.8151, 0.9845, 0.1743], ["Al", 0.3174, 0.9095, 0.1457], ["O", 0.8793, 0.7695, 0.7027], ["Si", 0.6965, 0.0419, 0.8536], ["N", 0.8885, 0.8641, 0.3558], ["O", 0.4892, 0.902, 0.4581], ["Si", 0.1251, 0.1754, 0.0087], ["O", 0.8417, 0.2155, 0.1317], ["O", 0.6847, 0.258, 0.3236], ["O", 0.1065, 0.0494, 0.4338], ["Si", 0.3578, 0.2669, 0.9376], ["N", 0.0569, 0.4642, 0.2869], ["Si", 0.3377, 0.4432, 0.2868], ["O", 0.4346, 0.8237, 0.644], ["N", 0.3218, 0.3982, 0.8862], ["Al", 0.8216, 0.2346, 0.2828], ["N", 0.5271, 0.6614, 0.485], ["O", 0.1237, 0.0871, 0.1052], ["Al", 0.5345, 0.8755, 0.7634], ["O", 0.6123, 0.4025, 0.1734], ["O", 0.1358, 0.8669, 0.5726], ["N", 0.3929, 0.8131, 0.2421], ["O", 0.4685, 0.294, 0.0136], ["N", 0.191, 0.5154, 0.7254], ["O", 0.5854, 0.8353, 0.089], ["O", 0.1511, 0.076, 0.652], ["O", 0.1792, 0.8639, 0.0787], ["Al", 0.5407, 0.78, 0.2087], ["Al", 0.5966, 0.6245, 0.3491], ["N", 0.7311, 0.8583, 0.5445], ["Si", 0.9001, 0.983, 0.2809], ["Al", 0.1446, 0.0633, 0.2481], ["O", 0.6306, 0.1382, 0.104], ["Al", 0.123, 0.3323, 0.2376], ["O", 0.3459, 0.6774, 0.0479], ["N", 0.2638, 0.5714, 0.282], ["N", 0.9202, 0.4628, 0.0944], ["Si", 0.1428, 0.5636, 0.3489], ["O", 0.0294, 0.9631, 0.2245], ["O", 0.6983, 0.3305, 0.9813], ["Si", 0.3188, 0.5634, 0.6966], ["N", 0.5153, 0.6224, 0.2108], ["Si", 0.3511, 0.7141, 0.9201], ["Al", 0.8345, 0.3398, 0.049], ["O", 0.8023, 0.0667, 0.9546], ["N", 0.4122, 0.4895, 0.6293], ["Al", 0.1737, 0.7317, 0.5145], ["O", 0.0847, 0.6928, 0.3739], ["O", 0.8794, 0.6132, 0.28]]}, "run_times": ["r²SCAN and HSE06 on the channel's crystal in our DFT code (8 atoms): 8 s on 16 vCPUs (Intel Xeon).", "melt, quench and vibrations of the glass with PET-MAD, 6 runs (126 atoms): 1,967 to 2,327 s each on 4 vCPUs (Intel Xeon).", "r²SCAN relaxation of the glass in our DFT code, 6 runs (126 atoms): 115 to 253 s each on 16 vCPUs (AMD EPYC, Intel Xeon).", "levels of the glass in our DFT code, once with HSE06 and twice with dielectric-dependent PBE0, 6 runs (126 atoms): 173 to 290 s each on 16 vCPUs (AMD EPYC, Intel Xeon).", "melt and quench of the insulator on the channel with PET-MAD, 10 runs (299 atoms): 778 to 2,802 s each on 16 vCPUs (AMD EPYC, Intel Xeon).", "r²SCAN relaxation of the stack in our DFT code, 10 runs (395 atoms): 157 to 637 s each on 16 vCPUs (AMD EPYC, Intel Xeon)."]}